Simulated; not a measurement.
{"formula": "LiAgPdF6", "space_group": "P-31c", "property": "effective masses", "method": {"name": "r²SCAN without spin–orbit coupling or phonons, as the bare bands' conductivity masses, averaged over each edge's carriers at 300 K", "program": "The DFT code and BoltzTraP2 26.3.1"}, "notes": ["A carrier's mass is the harmonic mean over directions.", "The distance to the next band is the least at one k-point, among the states within 0.1 eV of the edge.", "Spin–orbit coupling splits a degenerate valence top, and can make the holes' density-of-states mass lighter.", "Coordinates of k are in the reciprocal axes of the conventional cell.", "The remaining notes are on the crystal's structure and ground state.", "r²SCAN puts Cu's and Ag's filled d levels too high, so such a compound's gap is typically 1 to 2 eV too narrow, and can close."], "caution": "Some of these results are doubtful; see the notes after them.", "structure": {"cell": {"a": 5.16, "c": 10.209}, "sites": [["Li", "2c", "1/3", "2/3", 0.25], ["Ag", "2b", 0, 0, 0], ["Pd", "2d", "2/3", "1/3", 0.25], ["F", "12i", 0.0141, 0.3623, 0.6444]], "relaxed_in": "r²SCAN", "starting_structure": "a calculated one from the Alexandria database"}, "values": {"electron_mass_mₑ": 5.1, "electron_masses_by_direction_mₑ": {"in the ab plane": 9.1, "along c": 2.7}, "electron_density_of_states_mass_mₑ": 14, "effective_density_of_conduction_states_at_300_K_per_cm3": 1.4e+21, "conduction_bottom_at": "near k = (0.46, −0.23, 0.35)", "distance_to_the_next_conduction_band_eV": 0.0, "hole_mass_mₑ": 3.4, "hole_masses_by_direction_mₑ": {"in the ab plane": 4.6, "along c": 2.2}, "hole_density_of_states_mass_mₑ": 13, "effective_density_of_valence_states_at_300_K_per_cm3": 1.2e+21, "valence_top_at": "Γ", "distance_to_the_next_valence_band_eV": 0.0}, "ground_state": {"method": "r²SCAN", "program": "dft", "energy_above_hull_meV_per_atom": 1, "magnetic_order": "none"}, "notes_on_the_results": {"notes": ["Two bands meet at the valence top, to within 5 meV.", "HSE06 puts the conduction bottom near k = (0.66, −0.31, 0.36), so the electrons' masses may differ from these.", "HSE06 puts the valence top near k = (0.66, −0.31, 0.36), so the holes' masses may differ from these.", "The gap of these bands, 1.14 eV, is well under HSE06's with spin–orbit coupling, 2.13, so their edges may be other states than the real ones, or have other shapes."], "on_the_method": {"known_error": "We have no test on bands as narrow as its electrons' and holes', whose masses depend strongly on the functional, and whose real carriers often hop as small polarons."}}, "run_times": {"this_property": ["r²SCAN single point with band energies, 3 runs (18 atoms, 48 k-points): from 9 s (bands at 1 k-point) to 15 s (bands at 38 k-points) on 4 vCPUs (Intel Xeon), summing to 38 s.", "r²SCAN single point with band energies, 4 runs (18 atoms, 48 k-points): from 9 s (bands at 264 k-points) to 16 s (bands at 214 k-points) on 16 vCPUs, summing to 51 s.", "BoltzTraP2, band interpolation and Boltzmann transport (18 atoms, 8 bands, 515 irreducible k-points): 23 s on 4 vCPUs (Intel Xeon).", "Together these used 18 vCPU-minutes."]}}